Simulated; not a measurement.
{"formula": "C11H12N2S", "space_group": "P-1", "property": "band gap", "method": {"name": "HSE06, without phonons or spin–orbit coupling, but for the values that name the coupling", "program": "dft", "known_error": "In our tests on crystals of molecules or rare-gas atoms, HSE06's gap was 2 to 4.6 eV narrower than our G₀W₀'s and 3.8 narrower than one measured band gap, though 0.3 above one edge of absorption."}, "notes": ["HSE06's band edges were sought on its k-mesh, at points where the ground state's bands lie at or near their edges, and where its own levels pointed to a narrower gap. So a place that symmetry doesn't fix is usually taken from those bands, and is only rough.", "Coordinates of k are in the reciprocal axes of the conventional cell."], "values": {"band_gap_eV": 4.34, "gap_type": "indirect", "valence_top_at": "zone-boundary point k = (0.5, 0, 0)", "conduction_bottom_at": "near k = (0.28, 0.46, −0.06)", "least_direct_gap_eV": 4.39, "least_direct_gap_at": "zone-boundary point k = (0.5, 0, 0)", "band_gap_with_spin_orbit_eV": 4.34}, "structure": {"cell": {"a": 6.514, "b": 8.262, "c": 9.303, "alpha": 89.72, "beta": 72.7, "gamma": 80.51}, "sites": [["C", "2i", 0.0418, 0.3295, 0.2924], ["C", "2i", 0.0685, 0.3515, 0.1394], ["C", "2i", 0.0828, 0.0631, 0.7958], ["C", "2i", 0.0756, 0.706, 0.4713], ["C", "2i", 0.1265, 0.9271, 0.2469], ["C", "2i", 0.2266, 0.3025, 0.3449], ["C", "2i", 0.2732, 0.2571, 0.6029], ["C", "2i", 0.2829, 0.0866, 0.667], ["C", "2i", 0.2793, 0.344, 0.0441], ["C", "2i", 0.4383, 0.2972, 0.2506], ["C", "2i", 0.4605, 0.3179, 0.0989], ["H", "2i", 0.057, 0.1532, 0.8882], ["H", "2i", 0.0714, 0.6265, 0.903], ["H", "2i", 0.1048, 1.0098, 0.3434], ["H", "2i", 0.1153, 0.9416, 0.8401], ["H", "2i", 0.2032, 0.3525, 0.6934], ["H", "2i", 0.2565, 0.9617, 0.1531], ["H", "2i", 0.3122, -0.0063, 0.5761], ["H", "2i", 0.3064, 0.3607, 0.9245], ["H", "2i", 0.4253, 0.0648, 0.7083], ["H", "2i", 0.3786, 0.6817, 0.9794], ["H", "2i", 0.4365, 0.2791, 0.5424], ["H", "2i", 0.4226, 0.7184, 0.7062], ["N", "2i", 0.1462, 0.2819, 0.4972], ["N", "2i", 0.1448, 0.6773, 0.5904], ["S", "2i", 0.2448, 0.723, 0.2898]], "relaxed_in": "r²SCAN+rVV10", "starting_structure": "a measured one from the Crystallography Open Database"}, "ground_state": {"method": "r²SCAN+rVV10", "program": "dft", "energy_above_hull_meV_per_atom": 162, "band_gap_eV": 3.6, "magnetic_order": "none"}, "notes_on_the_results": {"notes": ["Spin–orbit coupling doesn't change the gap in r²SCAN on this structure, and so is taken not to change HSE06's.", "The remaining notes are on the crystal's structure and ground state.", "Its volume ends 6% smaller than in the measured structure from which it began. The calculation leaves out thermal and zero-point expansion."]}, "run_times": {"this_property": ["HSE06 single point with band energies (52 atoms, 12 k-points, bands at 9 k-points): 28 s on 16 vCPUs (AMD EPYC).", "r²SCAN single point, 2 runs (52 atoms): 7 s (24 k-points) and 16 s (90 k-points) on 16 vCPUs (AMD EPYC).", "r²SCAN single point with band energies, 3 runs (52 atoms, 24 k-points): from 12 s (bands at 30 k-points) to 19 s (bands at 92 k-points) on 16 vCPUs (AMD EPYC), summing to 49 s.", "r²SCAN+SOC single point with band energies (52 atoms, 24 k-points, with a search for the band edges over many further k-points): 18 s on 16 vCPUs (AMD EPYC).", "Together these used 31 vCPU-minutes.", "Of these, the runs added for a study of the band edges with spin–orbit coupling (methods run: r²SCAN, r²SCAN+SOC) used 24 vCPU-minutes.", "A calculation may also rest on runs that weren't added for it."]}}